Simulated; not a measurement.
{"formula": "YAu2Zn9", "space_group": "I4_1/amd", "property": "plasma frequency and Fermi velocity", "method": {"name": "r²SCAN", "program": "The DFT code and BoltzTraP2 26.3.1", "known_error": "In our tests on 28 metals, its plasma frequencies missed the measured ones by 13% in the median and were mostly too high, most of all in the magnets Fe and FeSn, at 1.7 and 2.6 times the measured."}, "notes": ["BoltzTraP2 interpolated the bands from 430 irreducible k-points. The sums over the Fermi surface are at 300 K, without spin–orbit coupling. The plasma frequency is Drude's, unscreened. All electrons are taken to have one mean free path λ, which isn't calculated. Correlations that make electrons heavier are left out."], "structure": {"origin_choice": 2, "cell": {"a": 10.598, "c": 6.838}, "sites": [["Y", "4a", 0, 0.75, 0.125], ["Au", "8d", 0, 0, 0.5], ["Zn", "4b", 0, 0.25, 0.375], ["Zn", "32i", 0.121, 0.0421, 0.172]], "relaxed_in": "r²SCAN", "starting_structure": "a calculated one from the Alexandria database"}, "values": {"plasma_frequency_eV": 4.16, "rms_fermi_velocity_1e5_m_per_s": 7.05, "resistivity_times_mean_free_path_1e-16_ohm_m2": 21.5, "lowest_plasma_frequency_eV": 3.67, "highest_plasma_frequency_eV": 4.39, "resistivity_times_mean_free_path_along_best_axis_1e-16_ohm_m2": 19.9, "resistivity_times_mean_free_path_along_worst_axis_1e-16_ohm_m2": 25.7}, "ground_state": {"method": "r²SCAN", "program": "dft", "energy_above_hull_meV_per_atom": 0, "magnetic_order": "none"}, "notes_on_the_results": {"notes": ["The plasma frequency is 4.39 eV in the ab plane and 3.67 along c, with a root mean square of 4.16. On their own k-mesh, these sums have 0.21 states per eV and atom at the Fermi level.", "The resistivity times λ is 19.9 × 10⁻¹⁶ Ω m² in the ab plane and 25.7 along c, with a harmonic mean of 21.5."]}, "run_times": {"this_property": ["r²SCAN single point with band energies, 7 runs (24 atoms, 160 k-points): from 18 s (bands at 71 k-points) to 63 s (bands at 320 k-points) on 16 vCPUs, summing to 5.0 min.", "BoltzTraP2, band interpolation and Boltzmann transport, 4 runs (24 atoms, 9 bands): from 6 s (36 irreducible k-points) to 10 s (71 irreducible k-points) on 4 vCPUs (AMD EPYC), summing to 29 s.", "Together these used 81 vCPU-minutes."]}}